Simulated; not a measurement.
{"formula": "ZnMnN", "space_group": "Cm", "property": "band gap", "method": {"name": "HSE06, without phonons or spin–orbit coupling", "program": "dft", "known_error": "In our tests HSE06 left no gap in two magnets that are measured to have one of about 1 eV or more."}, "notes": ["The calculation keeps the crystal's symmetry, so it could miss a gap that needs orbitals or charges to order, or atoms to pair.", "The remaining notes are on the crystal's structure and ground state.", "r²SCAN can give a metal moments that are too large, or that the real one lacks, and can choose the wrong order."], "values": {"band_gap_eV": 0.0}, "structure": {"cell": {"a": 4.97, "b": 2.889, "c": 5.18, "beta": 107.55}, "sites": [["Zn", "2a", 0, 0, 0], ["Mn", "2a", 0.4669, 0, 0.4251], ["N", "2a", 0.8639, 0, 0.6061]], "relaxed_in": "r²SCAN", "starting_structure": "a calculated one from the Alexandria database"}, "ground_state": {"method": "r²SCAN", "program": "dft", "energy_above_hull_meV_per_atom": 132, "band_gap_eV": 0.0, "magnetic_order": "antiferromagnetic"}, "notes_on_the_results": {"notes": ["The remaining notes are on the crystal's structure and ground state.", "The crystal's relaxation began in space group P3m1 with 3 atoms in the primitive cell, and didn't keep that symmetry."]}, "run_times": {"this_property": ["HSE06 single point with band energies (6 atoms, 225 k-points, bands at 5 k-points, spin-polarised): 58 s on 16 vCPUs (Intel Xeon).", "PBEsol+U single point, 6 runs (6 atoms, 36 k-points, spin-polarised): 4 to 9 s each on 4 vCPUs (Intel Xeon), summing to 33 s.", "PBEsol+U search for the lowest filling of the orbitals (6 atoms, 36 k-points, spin-polarised, light settings): 5 s on 4 vCPUs (Intel Xeon).", "HSE06 single point (6 atoms, 225 k-points, spin-polarised): 27 s on 16 vCPUs (Intel Xeon).", "Together these used 25 vCPU-minutes."]}}